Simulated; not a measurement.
{"formula": "Sr2Pb2DyCu3O8", "space_group": "P4/mmm", "property": "band gap and magnetic moments under pressure", "method": {"name": "r²SCAN, from cells of slightly less and more volume with the shape and atoms relaxed, at 0 K", "program": "our DFT code", "known_error": "In our tests of r²SCAN on nine mostly stiff crystals without moments, the gap's dE/d ln V was on average 1.0 eV from the measured one and its dE/dP 7 meV per GPa, though a soft crystal's error per GPa can be many times that, and those tests say nothing of a magnet's slopes; none of those tests used our PAW files with 4f in the core."}, "notes": ["With 4f held in the core, the band edges are those of the other electrons, and the real crystal may have a 4f level between them.", "Spin–orbit coupling is left out. With Pb it can narrow the gap or close it, and change its slope.", "The remaining notes are on the crystal's structure and ground state.", "Dy is calculated as trivalent, with its 4f electrons held in the core, so their moment and levels are left out. Its PAW file is pslibrary's, regenerated with an added f projector that was set by agreement with VASP.", "r²SCAN binds monovalent Cu in oxides too weakly against divalent Cu and the metal, by about 0.1 eV for each Cu atom in our test against measurement. So it makes Cu₂O unstable against CuO and Cu, though the real one is stable.", "r²SCAN can choose the wrong magnetic order, or give one to a crystal that really has none."], "caution": "Some of these results are doubtful; see the notes after them.", "values": {"gap_slope_with_pressure_meV_per_GPa": -1.6, "gap_slope_with_log_volume_eV": 0.18, "least_direct_gap_slope_with_log_volume_eV": null, "log_moment_slope_with_log_volume": 0.28, "hydrostatic_bulk_modulus_GPa": 114}, "structure": {"cell": {"a": 3.797, "c": 15.791}, "sites": [["Sr", "2g", 0, 0, 0.2201], ["Pb", "2h", 0.5, 0.5, 0.3869], ["Dy", "1a", 0, 0, 0], ["Cu", "1b", 0, 0, 0.5], ["Cu", "2h", 0.5, 0.5, 0.1026], ["O", "2g", 0, 0, 0.3833], ["O", "2h", 0.5, 0.5, 0.2504], ["O", "4i", 0, 0.5, 0.0916]], "relaxed_in": "r²SCAN", "starting_structure": "a calculated one from the Materials Project"}, "ground_state": {"method": "r²SCAN", "program": "our DFT code", "energy_above_hull_meV_per_atom": 13, "band_gap_eV": 0.49, "magnetic_order_without_4f_moments": "antiferromagnetic"}, "notes_on_the_results": {"notes": ["With 2% less and more volume (steps of 0.02 in ln V), and the shape and atoms relaxed, in the same magnetic order, the pressure changes by +2.39 and −2.16 GPa, which is a bulk modulus of 114 GPa. Each 1% of volume changes a by 0.29% and c by 0.42%.", "The r²SCAN gap changes by −4 meV when squeezed and by +3 meV when stretched, so dE/d ln V is 0.18 eV and dE/dP is −1.6 meV per GPa.", "The least direct gap changes by +61 meV when squeezed and by −71 meV when stretched. Those make no single slope. The squeezed side alone gives a dE/d ln V of −3.04 eV and the stretched side −3.55, and neither counts as a result.", "The integral of the spin density's size, which is 0.09 μB per atom, changes by −0.60% when squeezed and by +0.53% when stretched, so d ln m/d ln V is 0.28.", "Its elastic constants didn't settle whether the structure is mechanically stable, and these results are for it with its symmetry kept.", "A slope of under 1 eV in the volume is within the method's error, so even its sign is unsure.", "The remaining notes are on the crystal's structure and ground state.", "Without a U, the gap in r²SCAN of a compound with moments on an open d shell can be several times too narrow."]}, "run_times": {"this_property": ["Our DFT code, r²SCAN relaxation in a fixed cell, 5 runs (32 atoms, 100 k-points, spin-polarised): from 74 s (1 step) to 3.5 min (7 steps) on 16 vCPUs, summing to 12 min.", "Our DFT code, r²SCAN single point with band energies, 3 runs (32 atoms, 100 k-points, bands at 32 k-points, spin-polarised): 56 to 73 s each on 16 vCPUs, summing to 3.3 min.", "Together these used 4.2 vCPU-hours."]}}